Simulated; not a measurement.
{"formula": "BiGe4Te5", "space_group": "Immm", "property": "surface energy and work function", "of": {"face": "(0 0 1)", "termination": "half a plane of BiTe, with Ge at 2.28 Å beneath it as cut"}, "method": {"name": "r²SCAN+rVV10 on a slab", "program": "dft", "known_error": "In our r²SCAN tests, work functions were 0.2 eV too low on average and up to 0.7 (37 faces of 16 crystals), and five elements' mean surface energies within 21% of measurement; compounds' are untested."}, "notes": ["The surface stress is rough: in our test on one face of a metal, it went from 0.8 to 1.9 N/m with the mesh and the thickness.", "The cut leaves half of one plane on each side, and a face that ends in a whole plane can have very different values.", "The cut breaks 8.0 Bi–Te (3.20 Å) and 8.0 Ge–Te (3.09 Å) bonds per nm², for the two new faces together.", "The slab is bare and stoichiometric. A learned potential (PET-OMat) chose its cut and starting positions, from which r²SCAN+rVV10 relaxed it, with its middle held. A reconstruction may have been missed, and no other thickness was tried.", "The values leave out spin–orbit coupling."], "structure": {"cell": {"a": 4.155, "b": 6.024, "c": 22.008}, "sites": [["Bi", "2a", 0, 0, 0], ["Ge", "4i", 0, 0, 0.2031], ["Ge", "4i", 0, 0, 0.3963], ["Te", "2d", 0.5, 0, 0.5], ["Te", "4j", 0.5, 0, 0.1104], ["Te", "4j", 0.5, 0, 0.3028]], "relaxed_in": "r²SCAN+rVV10", "starting_structure": "a calculated one from the Alexandria database", "slab": {"atoms": 20, "thickness_A": 11.0, "surface_cell": {"a": 6.02, "b": 8.31, "gamma": 90.0}}}, "values": {"surface_energy_J_per_m2": 0.48, "work_function_eV": 4.01, "tensile_surface_stress_averaged_over_directions_N_per_m": 0.2, "outer_atoms_move_out_from_slab_middle_A": {"Bi": -0.22, "Te": -0.18}}, "ground_state": {"method": "r²SCAN+rVV10", "program": "dft", "energy_above_hull_meV_per_atom": 121, "magnetic_order": "none"}, "notes_on_the_results": {"notes": ["Another cut of this face gives 0.4 J/m², as the mean of its two sides.", "The remaining notes are on the crystal's structure and ground state.", "Spin–orbit coupling takes the ground state's density of states at the Fermi level from 0.37 to 0.21 per eV per atom."]}, "run_times": {"this_property": ["The learned potential PET-OMat, first guess at the structure, which DFT may not use (10 atoms): 9 s on 4 vCPUs (AMD EPYC).", "The learned potential PET-OMat, screening and relaxations of candidate slabs, 3 runs (at most 112 atoms): from 51 s (1 face) to 3.7 min (14 faces) on 16 vCPUs, summing to 5.8 min.", "r²SCAN+rVV10 relaxation in a fixed cell (60 atoms, 18 k-points, cell with vacuum, 6 steps): 8 s on one H100 GPU.", "r²SCAN+rVV10 relaxation in a fixed cell, 3 runs (cell with vacuum): from 21 s (10 atoms, 54 k-points, 6 steps) to 2.2 min (60 atoms, 18 k-points, 8 steps) on 16 vCPUs, summing to 3.1 min.", "r²SCAN+rVV10 single point, 7 runs: from 25 s (10 atoms, 117 k-points, cell with vacuum) to 4.2 min (60 atoms, 26 k-points, cell with vacuum) on 16 vCPUs, summing to 9.4 min.", "r²SCAN+rVV10 single point (20 atoms, 468 k-points): 4.4 min on 4 vCPUs (Intel Xeon 6975P-C).", "Together these used 5.2 vCPU-hours and 8 s of an H100.", "These runs were for 4 cuts of its faces together."]}}